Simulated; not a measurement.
{"formula": "Fr2CuInCl6", "space_group": "Fm-3m", "property": "electric field gradients and quadrupole couplings", "method": {"name": "r²SCAN+rVV10", "program": "dft", "known_error": "In our tests on 74 crystals, 83 quadrupole couplings of various elements lay typically 10% from the measured ones, and within 25% four times in five, though small ones can be far off."}, "notes": ["The gradients are for atoms at rest. Vzz is the tensor's principal value of largest size. A coupling is the size of eQVzz/h, for the isotope's tabulated quadrupole moment Q (Stone, IAEA, INDC(NDS)-0833, 2021).", "Spin–orbit coupling is left out, which can move the gradients at and beside In. In our tests it moved some heavy elements' by next to nothing, and Bi's in Bi₂Se₃ by over half.", "The remaining notes are on the crystal's structure and ground state.", "Nearly all the compounds of Fr from which the hull is built are copies of like elements' compounds, so a missing competing phase is likelier than usual.", "r²SCAN binds monovalent Cu in halides too weakly against divalent Cu and the metal, by 0.3 to 0.5 eV for each Cu atom in our tests against measurement. So it makes the real CuCl, CuBr and CuI unstable, and halides with less Cu too stable.", "r²SCAN+rVV10 puts Cu's and Ag's filled d levels too high, so such a compound's gap is typically 1 to 2 eV too narrow, and can close."], "values": {"sites": {"Fr": {"Vzz_1e21_V_per_m2": 0.0}, "Cu": {"Vzz_1e21_V_per_m2": 0.0}, "In": {"Vzz_1e21_V_per_m2": 0.0}, "Cl": {"Vzz_1e21_V_per_m2": 15.4, "asymmetry": 0.0, "Vzz_axis": "along ⟨100⟩ (along its bonds to Cu and In)", "isotope": "35Cl", "quadrupole_coupling_size_MHz": 30.5, "highest_NQR_line_MHz": 15.3}}}, "structure": {"cell": {"a": 10.215}, "sites": [["Fr", "8c", 0.25, 0.25, 0.25], ["Cu", "4a", 0, 0, 0], ["In", "4b", 0.5, 0.5, 0.5], ["Cl", "24e", 0.2486, 0, 0]], "relaxed_in": "r²SCAN+rVV10", "starting_structure": "a guess, made by putting other elements into another crystal's structure, with its cell estimated from like compounds, by learned potentials and a fit to DFT's volumes"}, "ground_state": {"method": "r²SCAN+rVV10", "program": "dft", "energy_above_hull_meV_per_atom": 22, "magnetic_order": "none"}, "notes_on_the_results": {"notes": ["Among the atoms of Cl, Vzz lies along 3 different directions.", "By Löwdin's projections, Cl's p orbital along the axis of Vzz holds 1.69 electrons, and the two across it 1.94 each on average. These counts move charge from anions to cations, so they compare only between sites with like neighbours, and to about 0.03 electron. In our tests such counts followed large changes of a gradient, but not always those of about 10%."]}, "run_times": {"this_property": ["r²SCAN+rVV10 single point with electric field gradients (10 atoms, 12×12×12 k-mesh): 21 s on 16 vCPUs (Intel Xeon).", "r²SCAN+rVV10 single point with electric field gradients (10 atoms, 9×9×9 k-mesh): 37 s on 4 vCPUs (Intel Xeon).", "r²SCAN+rVV10 single point (10 atoms, 7×7×7 k-mesh): 33 s on 4 vCPUs (Intel Xeon).", "Together these used 10 vCPU-minutes."]}}